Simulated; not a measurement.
{"material": "amorphous SiO₂/largely crystalline HfO₂ with an oxide layer of 75% Rb and 25% Mg", "family": "dipole layers between amorphous silica and largely crystalline hafnia", "design": {"dopant": "Rb", "codopant": "Mg", "share": 25}, "added_cations_1e14_per_cm2": {"Mg": 1.81, "Rb": 5.44}, "method": "Learned potentials made this structure. NEP89 quenched the two films, and PET-MAD relaxed them, and then, with every mass set to 25 u, melted the middle of the stack at 5000 K, held it at 3200 K for 4.5 ps, cooled it to 1400 K in 9 ps and then to 100 K, and relaxed it. r²SCAN at 500 eV (PAW, Γ point, dipole correction) then relaxed it for up to 12 steps, towards 0.12 eV/Å. Atoms tagged 0 stayed where the potentials put them, and those tagged 2 moved as one body. The undoped stacks' and crystalline oxides' values were calculated beforehand in the DFT code, with the same PAW files. A threshold shift is the vacuum step of a blank, which is the same stack with a layer of HfO₂, less this stack's.", "check_against_measurements": "This method missed its check: for six elements, differences between mean shifts were 0.32 V off, where 0.25 was allowed and predicting no change gives 0.44. That supports a large change's direction, and not its size. The other quantities are unchecked. No measured shift was compared for Rb.", "limits": "There is no silicon channel, gate metal or fixed charge, and the layer was put at the interface by hand. The potentials have no explicit long-range electrostatics. PET-MAD's energies favour large dipoles more than r²SCAN's do, so it probably exaggerates differences between layers. The slab's free faces can set its gap. The melt's height is fixed by an assumed volume for each oxide, which the added thickness mostly repeats.", "note": "This is one small glass. Its step scatters from glass to glass by 0.6 to 1.2 V, depending on the layer, so only the mean of many is a prediction. A state's shares are as the DFT code divides it among the atoms, and another division would give other shares.", "zero_of_the_shifts": "The blank only adds HfO₂ to HfO₂, which should shift nothing, yet its vacuum step lies 0.26 ± 0.05 V from that of the stack with no layer, for an unknown cause. So the zero of these shifts is unsure by about that much, and those from the blank were mostly more negative than the measured ones.", "threshold_shift_of_all_cells_V": {"mean": -1.719, "standard_error": 0.12, "cells": 122, "mean_from_the_stack_with_no_layer": -1.463}, "r2SCAN": {"vacuum_step_hafnia_less_silica_eV": -0.043, "slab_gap_eV": 3.95, "highest_filled_state_shares": {"Si": 0.06, "O": 0.94, "Hf": 0.0, "Rb": 0.0, "Mg": 0.0}, "lowest_empty_state_shares": {"Si": 0.19, "O": 0.64, "Hf": 0.06, "Rb": 0.11, "Mg": 0.01}, "threshold_shift_V": -1.789, "largest_force_left_eV_per_angstrom": 0.061, "dopants": {"Mg": {"effective_coordination_number": 4.47, "oxygen_bond_angstrom": 1.978, "share_of_its_oxygens_on_Si": 0.67, "share_of_its_oxygens_on_Hf": 0.44}, "Rb": {"effective_coordination_number": 5.79, "oxygen_bond_angstrom": 2.955, "share_of_its_oxygens_on_Si": 0.65, "share_of_its_oxygens_on_Hf": 0.39}}, "Si_O_Si_bridges": 44, "oxygens_on_one_Si": 8, "O_O_bonds": 0}, "structure_from_the_learned_potentials": {"cell_angstrom": [10.5, 10.5, 29.0], "elements": "Si O O O O Si O Si O O O O O O O O Si O O O O Si Si O Si Si Si Si O O O O O O O O O Si O O O Si Si O O O Si O Si Si Si Si O O Si O O O O O O O Si Si O O Si Si O Si O O Hf O O O Hf O O Hf O Hf Hf Hf O O O Hf Hf Hf O O O O O O O O O O O Hf O Hf Hf O O O Hf Hf O Hf O Hf O O O O O Hf Hf O O O O O Hf O O O O Hf Hf O Hf O O O O O O O Hf Hf Rb O Mg O O Rb O Rb O Rb Rb Mg Rb", "tags": "1111100110011010000000000111011101111111110010011001101101101011000000012121111111212112121212121221222211211111112122222122211122122111222212221111111111111", "positions_angstrom": [[1.514, 9.614, 11.389], [3.01, 5.286, 14.248], [8.062, 9.928, 13.011], [1.898, 8.052, 11.102], [4.133, 0.19, 10.298], [8.188, 0.898, 6.774], [1.486, 5.811, 5.125], [4.287, 10.37, 11.914], [9.705, 5.378, 13.141], [5.612, 6.841, 7.121], [10.018, 4.666, 8.384], [8.121, 3.259, 9.957], [7.59, 7.09, 13.578], [2.063, 1.444, 7.745], [8.716, 9.357, 10.396], [3.98, 1.221, 5.796], [5.26, 0.381, 6.367], [0.76, 6.857, 7.44], [5.217, 0.581, 7.967], [10.128, 4.132, 5.878], [8.543, 2.496, 7.1], [6.962, 6.324, 7.92], [1.515, 7.2, 6.034], [6.756, 0.891, 5.962], [4.861, 9.972, 9.076], [1.033, 6.683, 10.711], [9.492, 2.452, 10.404], [6.47, 4.063, 15.206], [9.312, 0.175, 5.8], [4.996, 1.226, 12.519], [7.475, 5.129, 11.825], [1.432, 5.663, 11.968], [3.102, 7.544, 6.248], [0.104, 9.747, 12.157], [5.088, 9.091, 12.325], [2.689, 10.25, 12.336], [6.242, 9.367, 9.649], [0.342, 4.534, 12.374], [1.51, 10.446, 9.986], [10.383, 1.789, 9.175], [6.567, 5.386, 9.296], [5.062, 2.845, 12.524], [1.259, 4.335, 5.838], [4.125, 8.691, 8.382], [1.872, 5.797, 9.542], [7.865, 5.227, 7.054], [2.407, 1.551, 6.114], [10.042, 6.783, 10.358], [8.1, 5.656, 13.247], [0.943, 5.465, 8.261], [9.067, 4.085, 7.133], [7.759, 9.168, 9.125], [5.706, 3.481, 11.129], [0.387, 9.993, 7.664], [9.03, 10.162, 11.799], [6.895, 2.945, 16.308], [1.448, 0.438, 5.419], [9.084, 1.272, 11.408], [3.501, 3.314, 12.554], [7.754, 7.709, 8.353], [10.416, 3.564, 11.15], [8.077, 10.421, 8.119], [7.022, 4.337, 10.508], [2.635, 3.782, 13.912], [0.643, 8.482, 5.481], [5.111, 9.277, 6.042], [0.287, 9.986, 6.041], [4.492, 8.036, 6.926], [2.027, 2.975, 5.381], [0.948, 0.635, 8.665], [1.867, 4.512, 7.341], [1.059, 3.568, 13.47], [8.506, 9.762, 22.337], [8.801, 6.2, 20.294], [4.625, 9.755, 23.823], [3.534, 2.776, 20.235], [9.997, 0.957, 19.659], [8.734, 2.825, 20.184], [8.824, 1.376, 18.035], [2.216, 6.184, 18.453], [5.479, 8.598, 15.161], [5.072, 8.116, 19.67], [0.671, 1.001, 23.434], [2.293, 9.802, 18.596], [7.39, 1.013, 22.054], [6.089, 6.362, 20.104], [5.505, 5.281, 15.748], [5.922, 1.008, 23.447], [7.635, 6.251, 18.685], [3.263, 6.246, 22.343], [3.522, 9.709, 20.232], [1.816, 9.748, 23.861], [3.057, 6.461, 16.618], [4.625, 6.25, 23.824], [1.162, 4.411, 18.13], [1.817, 6.246, 23.861], [1.294, 8.042, 18.192], [7.07, 6.262, 23.875], [1.82, 2.747, 23.86], [0.759, 6.235, 19.921], [4.675, 4.506, 21.859], [0.673, 7.999, 23.438], [4.671, 1.003, 21.862], [0.672, 4.499, 23.437], [2.284, 2.674, 18.63], [6.035, 2.545, 19.529], [4.628, 2.758, 23.816], [0.787, 2.691, 19.98], [7.612, 2.954, 18.311], [10.167, 8.061, 19.705], [6.385, 4.674, 18.302], [4.925, 0.912, 19.818], [2.887, 2.956, 15.289], [10.213, 4.469, 19.757], [9.918, 1.013, 21.85], [3.665, 4.265, 18.119], [9.922, 8.007, 21.854], [4.675, 7.998, 21.865], [9.875, 9.762, 23.808], [5.922, 4.508, 23.449], [8.508, 6.262, 22.342], [3.561, 6.253, 19.975], [7.393, 8.01, 22.057], [7.071, 2.76, 23.869], [7.068, 9.76, 23.866], [6.256, 7.538, 17.869], [4.956, 4.538, 19.695], [6.058, 9.837, 19.574], [2.144, 0.998, 22.046], [9.876, 6.256, 23.816], [8.9, 4.565, 18.174], [8.506, 2.763, 22.338], [3.261, 9.749, 22.344], [8.881, 9.767, 20.192], [4.92, 7.306, 16.428], [0.832, 9.811, 19.95], [9.92, 4.51, 21.853], [2.149, 7.997, 22.053], [7.393, 4.515, 22.058], [2.145, 4.498, 22.048], [1.141, 0.991, 18.071], [9.878, 2.758, 23.81], [5.924, 8.006, 23.452], [3.261, 2.75, 22.339], [10.166, 2.978, 15.859], [7.812, 4.638, 14.514], [6.619, 8.732, 13.474], [3.666, 1.004, 18.241], [5.729, 3.297, 13.922], [7.845, 9.645, 16.802], [9.013, 7.646, 18.151], [3.195, 3.203, 9.652], [3.926, 8.487, 17.978], [4.322, 6.482, 12.019], [1.012, 7.301, 14.55], [3.617, 4.643, 16.094], [4.609, 0.814, 15.482]]}, "structure_after_r2SCAN": {"cell_angstrom": [10.5, 10.5, 29.0], "elements": "Si O O O O Si O Si O O O O O O O O Si O O O O Si Si O Si Si Si Si O O O O O O O O O Si O O O Si Si O O O Si O Si Si Si Si O O Si O O O O O O O Si Si O O Si Si O Si O O Hf O O O Hf O O Hf O Hf Hf Hf O O O Hf Hf Hf O O O O O O O O O O O Hf O Hf Hf O O O Hf Hf O Hf O Hf O O O O O Hf Hf O O O O O Hf O O O O Hf Hf O Hf O O O O O O O Hf Hf Rb O Mg O O Rb O Rb O Rb Rb Mg Rb", "tags": "1111100110011010000000000111011101111111110010011001101101101011000000012121111111212112121212121221222211211111112122222122211122122111222212221111111111111", "positions_angstrom": [[1.565, 9.615, 11.37], [3.092, 5.304, 14.106], [8.138, 9.964, 13.008], [1.98, 8.07, 11.056], [4.142, 0.211, 10.286], [8.188, 0.898, 6.774], [1.486, 5.811, 5.125], [4.317, 10.37, 11.896], [9.811, 5.502, 13.01], [5.612, 6.841, 7.121], [10.018, 4.666, 8.384], [8.136, 3.206, 9.876], [7.576, 7.08, 13.392], [2.063, 1.444, 7.745], [8.729, 9.346, 10.392], [3.98, 1.221, 5.796], [5.26, 0.381, 6.367], [0.76, 6.857, 7.44], [5.217, 0.581, 7.967], [10.128, 4.132, 5.878], [8.543, 2.496, 7.1], [6.962, 6.324, 7.92], [1.515, 7.2, 6.034], [6.756, 0.891, 5.962], [4.861, 9.972, 9.076], [1.175, 6.687, 10.615], [9.518, 2.456, 10.37], [6.625, 4.094, 15.093], [9.312, 0.175, 5.8], [5.07, 1.204, 12.495], [7.593, 5.069, 11.727], [1.533, 5.656, 11.86], [3.102, 7.544, 6.248], [0.149, 9.725, 12.127], [5.117, 9.073, 12.243], [2.724, 10.261, 12.329], [6.249, 9.371, 9.637], [0.414, 4.574, 12.294], [1.531, 10.46, 9.979], [10.392, 1.794, 9.14], [6.567, 5.364, 9.27], [5.129, 2.824, 12.474], [1.259, 4.335, 5.838], [4.125, 8.691, 8.382], [2.007, 5.8, 9.454], [7.865, 5.227, 7.054], [2.407, 1.551, 6.114], [10.208, 6.761, 10.145], [8.192, 5.675, 13.124], [0.943, 5.465, 8.261], [9.067, 4.085, 7.133], [7.766, 9.168, 9.122], [5.759, 3.447, 11.068], [0.387, 9.993, 7.664], [9.086, 10.167, 11.775], [7.06, 2.977, 16.182], [1.448, 0.438, 5.419], [9.15, 1.272, 11.384], [3.57, 3.283, 12.484], [7.754, 7.709, 8.353], [10.419, 3.59, 11.104], [8.077, 10.421, 8.119], [7.062, 4.296, 10.445], [2.709, 3.792, 13.829], [0.643, 8.482, 5.481], [5.111, 9.277, 6.042], [0.287, 9.986, 6.041], [4.492, 8.036, 6.926], [2.027, 2.975, 5.381], [0.948, 0.635, 8.665], [1.867, 4.512, 7.341], [1.131, 3.597, 13.379], [8.839, 9.907, 22.139], [9.125, 6.35, 20.084], [4.958, 9.9, 23.625], [3.842, 2.916, 20.03], [10.308, 1.093, 19.463], [9.049, 2.976, 19.983], [9.103, 1.497, 17.854], [2.514, 6.336, 18.301], [5.613, 8.732, 15.044], [5.387, 8.241, 19.49], [1.004, 1.145, 23.236], [2.579, 9.934, 18.427], [7.724, 1.158, 21.856], [6.424, 6.5, 19.925], [5.675, 5.338, 15.574], [6.256, 1.153, 23.249], [7.941, 6.38, 18.486], [3.596, 6.391, 22.145], [3.844, 9.848, 20.039], [2.149, 9.893, 23.663], [3.263, 6.586, 16.418], [4.958, 6.394, 23.627], [1.461, 4.566, 17.943], [2.151, 6.39, 23.664], [1.562, 8.188, 18.007], [7.404, 6.406, 23.677], [2.154, 2.891, 23.663], [1.076, 6.381, 19.743], [5.008, 4.65, 21.662], [1.006, 8.143, 23.24], [5.004, 1.148, 21.664], [1.006, 4.643, 23.239], [2.58, 2.814, 18.435], [6.338, 2.678, 19.362], [4.961, 2.902, 23.618], [1.098, 2.835, 19.781], [7.911, 3.089, 18.158], [10.456, 8.203, 19.5], [6.685, 4.803, 18.115], [5.222, 1.044, 19.625], [2.992, 3.002, 15.216], [10.522, 4.614, 19.552], [10.251, 1.157, 21.652], [3.956, 4.418, 17.939], [10.256, 8.152, 21.656], [5.009, 8.142, 21.667], [10.209, 9.906, 23.61], [6.255, 4.653, 23.251], [8.842, 6.406, 22.145], [3.89, 6.396, 19.795], [7.726, 8.154, 21.859], [7.404, 2.904, 23.671], [7.401, 9.904, 23.668], [6.523, 7.627, 17.666], [5.264, 4.669, 19.507], [6.35, 9.979, 19.304], [2.478, 1.143, 21.848], [10.21, 6.401, 23.618], [9.2, 4.693, 17.969], [8.84, 2.907, 22.14], [3.594, 9.894, 22.146], [9.193, 9.905, 19.978], [5.134, 7.398, 16.287], [1.149, 9.95, 19.785], [10.253, 4.655, 21.656], [2.482, 8.141, 21.855], [7.726, 4.66, 21.861], [2.478, 4.642, 21.85], [1.417, 1.117, 17.884], [10.212, 2.903, 23.612], [6.257, 8.15, 23.254], [3.594, 2.894, 22.141], [10.385, 2.728, 15.676], [7.967, 4.645, 14.381], [6.682, 8.765, 13.371], [3.952, 1.133, 18.056], [5.841, 3.314, 13.831], [7.999, 9.794, 16.716], [9.301, 7.787, 17.934], [3.325, 3.236, 9.551], [4.178, 8.555, 17.825], [4.46, 6.438, 11.982], [1.132, 7.284, 14.639], [3.776, 4.75, 15.93], [4.906, 0.937, 15.446]]}, "run_times": ["melt and quench of 2 cells with the learned potential PET-MAD, 64 runs (157 atoms): 2,213 to 6,063 s each on 4 vCPUs (AMD EPYC, Intel Xeon).", "r²SCAN relaxation, 122 runs (157 atoms): 121 to 1,077 s each on 16 vCPUs (AMD EPYC, Intel Xeon).", "HSE06 single point, 4 runs (157 atoms): 434 to 821 s each on 16 vCPUs (AMD EPYC, Intel Xeon)."]}